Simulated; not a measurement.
{"formula": "InSiS3", "space_group": "P-31m", "property": "Seebeck coefficient against doping and temperature", "of": {"carriers": "holes"}, "method": {"name": "Boltzmann equation at a constant relaxation time, on r²SCAN's bands with spin–orbit coupling and without rVV10", "program": "The DFT code and BoltzTraP2 26.3.1"}, "notes": ["BoltzTraP2 interpolated the bands from 170 k-points that symmetry leaves distinct, and misses further points near the edges by about 2 meV.", "Each mass is that of one parabolic band with as many holes and the same conductivity or Seebeck coefficient.", "The values without an axis are for grains of all orientations side by side.", "While one sign of carrier conducts, the coefficient depends on how the relaxation time changes with energy, and not on its length. The second set of values has scattering in proportion to the density of states, which in doped crystals missed measurements by more, nearly always falling short, and sometimes had the wrong sign.", "The highest power factor is sought among the dopings of 10¹⁷ to 10²¹ per cm³ that give the coefficient the carriers' own sign, and leave the Fermi level within 0.5 eV of the gap.", "Doping only moves the Fermi level in the static crystal's bands, which is crude at 10²¹ per cm³. Phonon drag and polarons are left out, and whether the crystal can be so doped or so heated isn't calculated.", "The remaining notes are on the crystal's structure and ground state.", "The gap in r²SCAN+rVV10 is typically 20 to 30% too narrow, by our tests."], "caution": "Some of these results are doubtful; see the notes after them.", "structure": {"cell": {"a": 6.209, "c": 6.546}, "sites": [["In", "2c", "1/3", "2/3", 0], ["Si", "2e", 0, 0, 0.1721], ["S", "6k", 0.3324, 0, 0.2568]], "relaxed_in": "r²SCAN+rVV10", "starting_structure": "a calculated one from the Alexandria database"}, "values": {"net_doping_per_cm3": [1e+18, 1e+19, 1e+20, 1e+21], "seebeck_coefficient_microvolt_per_K": {"300 K": [632, 434, 238, 71], "600 K": [703, 505, 307, 119], "900 K": [741, 543, 345, 150]}, "seebeck_coefficient_with_scattering_by_density_of_states_microvolt_per_K": {"300 K": [608, 410, 213, 50], "600 K": [674, 475, 278, 93], "900 K": [709, 513, 315, 123]}, "seebeck_coefficient_by_axis_microvolt_per_K": {"a": {"300 K": [658, 460, 262, 86], "600 K": [730, 532, 334, 141], "900 K": [768, 569, 371, 174]}, "c": {"300 K": [618, 420, 223, 56], "600 K": [682, 484, 286, 96], "900 K": [714, 516, 318, 120]}}, "conductivity_over_relaxation_time_1e18_per_ohm_m_s": {"300 K": [0.022, 0.22, 2.2, 21], "600 K": [0.021, 0.21, 2.1, 20], "900 K": [0.02, 0.2, 1.9, 18]}, "conductivity_over_relaxation_time_by_axis_1e18_per_ohm_m_s": {"a": {"300 K": [0.012, 0.12, 1.2, 15], "600 K": [0.014, 0.14, 1.4, 15], "900 K": [0.015, 0.15, 1.5, 15]}, "c": {"300 K": [0.043, 0.42, 4.2, 33], "600 K": [0.036, 0.35, 3.5, 28], "900 K": [0.029, 0.29, 2.9, 24]}}, "undoped_seebeck_coefficient_microvolt_per_K": {"900 K": -597}, "undoped_seebeck_coefficient_with_scattering_by_density_of_states_microvolt_per_K": {"900 K": -896}, "undoped_seebeck_coefficient_by_axis_microvolt_per_K": {"a": {"900 K": -692}, "c": {"900 K": -421}}, "undoped_conductivity_over_relaxation_time_1e18_per_ohm_m_s": {"900 K": 0.0003}, "undoped_conductivity_over_relaxation_time_by_axis_1e18_per_ohm_m_s": {"a": {"900 K": 0.00029}, "c": {"900 K": 0.00031}}, "undoped_carriers_of_each_sign_per_cm3": {"900 K": 2800000000000000.0}, "fermi_level_below_the_valence_band_top_eV": {"300 K": [-0.13, -0.07, -0.01, 0.11], "600 K": [-0.31, -0.19, -0.07, 0.1], "900 K": [-0.51, -0.33, -0.15, 0.07]}, "conductivity_mass_in_electron_masses": {"300 K": [1.3, 1.3, 1.3, 1.3], "600 K": [1.3, 1.3, 1.3, 1.4], "900 K": [1.4, 1.4, 1.5, 1.6]}, "seebeck_mass_in_electron_masses": {"300 K": [2.9, 2.9, 2.8, 2.4], "600 K": [2.5, 2.5, 2.5, 2.2], "900 K": [2.3, 2.3, 2.2, 2.0]}, "highest_power_factor_over_relaxation_time_1e10_W_per_m_K2_s": {"300 K": 15, "600 K": 31, "900 K": 42}, "doping_at_that_power_factor_per_cm3": {"300 K": 3e+20, "600 K": 5e+20, "900 K": 7e+20}, "seebeck_coefficient_at_that_power_factor_microvolt_per_K": {"300 K": 151, "600 K": 167, "900 K": 176}, "gap_of_these_bands_eV": 1.66}, "ground_state": {"method": "r²SCAN+rVV10", "program": "dft", "energy_above_hull_meV_per_atom": 0, "magnetic_order": "none"}, "notes_on_the_results": {"notes": ["The bands have a gap of 1.66 eV, against a gap of 1.65 eV without spin–orbit coupling.", "Within 0.3 eV of their top, the valence bands have maxima at a point near k = (0.36, 0.26, 0.17) (2 valleys). Here k is in the reciprocal axes of the conventional cell. Valleys with a barrier of under 15 meV between them count as one.", "The undoped values hang on the gap, and the coefficient above all on the assumption that electrons and holes have the same relaxation time. At 900 K they hold only for a perfect crystal, since a real one's defects can outnumber so few carriers. At 900 K the coefficient can be tens of μV/K off, since the sums count no state over 18 kT from the Fermi level. At 300 and 600 K the gap is too wide for the sums to give them."], "on_the_method": {"known_error": "In our only tests with gaps over 1 eV in r²SCAN, on three oxides and TiCoSb, whose gaps reach 2.2 eV, it fell short of all 14 measured coefficients, typically by a third."}}, "run_times": {"this_property": ["r²SCAN single point, 2 runs (10 atoms): 8 s (192 k-points) and 10 s (4×4×4 k-mesh) on 4 vCPUs.", "r²SCAN single point with band energies, 3 runs (10 atoms, 4×4×4 k-mesh): from 5 s (bands at 33 k-points) to 24 s (bands at 27 k-points) on 4 vCPUs, summing to 49 s.", "r²SCAN+SOC single point with band energies, 3 runs (10 atoms, 4×4×4 k-mesh): from 10 s (bands at 33 k-points) to 25 s (bands at 129 k-points) on 16 vCPUs (AMD EPYC), summing to 48 s.", "BoltzTraP2, band interpolation and Boltzmann transport (10 atoms, 7 bands, 170 irreducible k-points): 4 s on 4 vCPUs (AMD EPYC).", "BoltzTraP2, band interpolation and search for valleys (10 atoms, 7 bands, 170 irreducible k-points): 2 s on 4 vCPUs (AMD EPYC).", "Together these used 18 vCPU-minutes."]}}